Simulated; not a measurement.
{"formula": "BaZn2(PO4)2", "space_group": "P2_1/c", "property": "orbital make-up of the electronic states", "method": {"name": "r²SCAN, with Löwdin's projections of the states", "program": "our DFT code", "known_error": "In our tests on 61 crystals, our DFT code and VASP agreed within 0.05 eV on a centre and 1 point on a share nine times in ten, but another choice of orbitals often changes a share by 10 to 60% of itself, and typically moves a centre by 0.1 eV, or by 0.3 for an early metal's d and 0.7 for a metal's p."}, "notes": ["Our DFT code projects the states on free atoms' orbitals, made orthogonal by Löwdin's method, and our own script averages over energy, so counts and shares are approximate.", "A shell's centre is the mean energy of the middle 80% of its filled states, over all its element's atoms, and its marks are the means around their 10% and 90% points. Its count includes its share of the bonds, so a formally empty shell has one too.", "What a shell has below the lowest energy that is counted, as in the 2s bands of N, O and F, is left out, so its count can be short.", "In our tests against measurement (in arXiv:1505.05245 and arXiv:2007.11150), r²SCAN put the d states of Zn and Cd 1.6 to 3.2 eV too high.", "Energies are from the valence-band top, and states are counted down to −12 eV, or −17 for Ba 5p and Zn 3d. A shell may have gaps between its marks, so its centre is a mean and needn't be a level. Weight in a distant band can pull a mark far out, and the centre too.", "The shares of the highest filled and the lowest empty state are means over any states that are degenerate with them. Those within 0.3 eV can differ, since a flatter band nearby can outweigh that state.", "The empty d shell of Ba is projected on for the shares, and not for the counts.", "The d shell of Ba is wide enough to take in part of the neighbours' states, so its weight in the filled states can be too high.", "These states are calculated without spin–orbit coupling, which would split Ba 5p.", "The remaining notes are on the crystal's structure and ground state.", "The gap in r²SCAN is typically 20 to 30% too narrow, by our tests."], "caution": "Some of these results are doubtful; see the notes after them.", "values": {"filled_shells": {"Ba 5p": {"electrons_per_atom": 6.0, "centre_eV": -10.26, "lower_mark_eV": -10.4, "upper_mark_eV": -8.9}, "Zn 3d": {"electrons_per_atom": 9.9, "centre_eV": -3.76, "lower_mark_eV": -5.4, "upper_mark_eV": -1.6}, "P 3p": {"electrons_per_atom": 1.0, "centre_eV": -4.87, "lower_mark_eV": -6.0, "upper_mark_eV": -2.3}, "O 2p": {"electrons_per_atom": 5.2, "centre_eV": -2.68, "lower_mark_eV": -6.3, "upper_mark_eV": -0.3}}, "shares_within_0.3_eV_of_the_valence_band_top_percent": {"O 2p": 89, "Zn 3d": 9, "Ba 5d": 1, "the rest": 2}, "shares_within_0.3_eV_of_the_conduction_band_bottom_percent": {"O 2p": 5, "Ba 5d": 1, "the rest": 94}, "shares_of_the_highest_filled_state_percent": {"O 2p": 90, "Zn 3d": 8, "the rest": 1}, "shares_of_the_lowest_empty_state_percent": {"O 2p": 3, "Ba 5d": 1, "the rest": 96}}, "structure": {"cell": {"a": 8.594, "b": 9.773, "c": 9.141, "beta": 91.41}, "sites": [["Ba", "4e", 0.2466, 0.0843, 0.1041], ["Zn", "4e", 0.085, 0.6814, 0.0586], ["Zn", "4e", 0.4271, 0.0745, 0.7102], ["P", "4e", 0.0578, 0.0888, 0.742], ["P", "4e", 0.4528, 0.7029, 0.0734], ["O", "4e", 0.0058, 0.0513, 0.3076], ["O", "4e", 0.045, 0.6328, 0.6294], ["O", "4e", 0.0521, 0.1921, 0.6159], ["O", "4e", 0.226, 0.0799, 0.8042], ["O", "4e", 0.297, 0.6528, 0.0096], ["O", "4e", 0.4216, 0.1933, 0.5443], ["O", "4e", 0.4446, 0.6462, 0.6237], ["O", "4e", 0.4947, 0.1111, 0.2962]], "relaxed_in": "r²SCAN", "starting_structure": "a measured one from the Crystallography Open Database"}, "ground_state": {"method": "r²SCAN", "program": "our DFT code", "energy_above_hull_meV_per_atom": 0, "magnetic_order": "none"}, "notes_on_the_results": {"notes": ["The highest energy at which Ba 5p holds most of the states is −10.17 eV, and the next band begins 1.85 eV above that.", "The rest of the states lies in shells that aren't named, such as most elements' outer s, or in no orbital, as between the atoms. At the conduction-band bottom it is so large that the named shells are a poor description. Most metals' empty p shells aren't projected on, so their neighbours' counts and shares take in part of that weight."]}, "run_times": {"this_property": ["Our DFT code, r²SCAN single point with density of states, 2 runs (52 atoms, 3×3×3 k-mesh, 252-point k-mesh for the density of states): 2.5 to 3.3 min each on 16 vCPUs (AMD EPYC).", "Of these, the runs added for the analysis of the shells (methods run: r²SCAN) used 41 vCPU-minutes.", "Of these, the runs added for the analysis of the band edges (methods run: r²SCAN) used 53 vCPU-minutes.", "A calculation may also rest on runs that weren't added for it."]}}